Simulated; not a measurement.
{"material": "P4/mmm NbIr(101) on I4/mmm MoSi₂(101)", "family": "joints between two conductors", "design": {"substrate": "MoSi2", "film": "NbIr", "fit": 1}, "method": "One abrupt interface between two stoichiometric slabs in vacuum, at 0 K, with the film strained to the substrate. Indices are on the axes of each space group's standard setting. Each crystal was relaxed beforehand in r²SCAN+rVV10 in VASP. The learned potential PET-MAD ranked its faces and endings, and with D3 chose the arrangement, and but for magnetic metals and some other magnets set the film's thinning and inner displacements and each slab's far face, which DFT holds as they are. r²SCAN+rVV10 in our DFT code (PAW, 480 eV, dipole correction) relaxed up to 6 Å on each side of the interface, and the same atoms of each slab alone, for up to three pairs of endings. The values are those of the pair with the highest work of separation less the cost of its two cuts, which is the potential's less what the bare slabs gain in DFT.", "check_against_measurements": {"summary": "The works were compared with published values for 30 pairs. The 6 pairs of solid elements, whose values rest on estimated surface energies, were 0.27 J/m² off (root mean square), but the 24 of a metal on a carbide, nitride or boride, mostly measured as liquid drops and then raised by 28% (the median by which the solid metals' calculated surface energies exceed their liquids' measured surface tensions), were 1.3 J/m² too high on average, and their differences hardly beat predicting none (1.15 against 1.26 J/m²). The work functions of 41 faces, nearly all of elements, were 0.31 eV off, and 0.11 eV too low on average. Works between other compounds, and the distance, are unchecked. About a fifth of the library was added after this comparison: most of its magnets, ordered alloys and semimetals, every crystal of over 24 atoms, and those with Pr, Nd or a noble gas.", "properties": {"work of separation": {"bar": "missed, with an error in a change of 1.18 J/m², against a bar of 0.45 and 1.44 for predicting no change", "least_change_taken_as_resolved": "1.45 J/m²"}, "contact potential": {"bar": "missed, with an error in a change of 0.41 eV, against a bar of 0.30 and 0.82 for predicting no change", "least_change_taken_as_resolved": "0.45 eV"}}}, "warnings": ["Nothing tests how far the two crystals would react in time, or whether this interface could be grown. Other faces, endings or oxygen contents can give very different values."], "substrate": {"formula": "MoSi2", "space_group": "I4/mmm", "lattice_lengths_A": [3.198, 3.198, 7.817], "face": "(101)", "cells_in_the_ending": 1, "outer_planes_before_relaxing": "Si, Mo at 1.0 Å, Si at 2.0 Å, Si at 3.0 Å", "on_the_relaxed_bare_face": "each element's outermost atom lies at a depth of 0.0 Å for Si and 0.9 Å for Mo", "bare_work_function_eV": 5.13}, "film": {"formula": "NbIr", "space_group": "P4/mmm", "lattice_lengths_A": [2.853, 2.853, 3.857], "face": "(101)", "cells_in_the_ending": 1, "outer_planes_before_relaxing": "NbIr, NbIr at 2.3 Å", "on_the_relaxed_bare_face": "each element's outermost atom lies at a depth of 0.0 Å for Nb and 0.2 Å for Ir", "note": "The lattice lengths are the unstrained crystal's, and the bare levels the strained film's.", "bare_work_function_eV": 4.41}, "fit": "6 cells of NbIr(101) on 6 of MoSi₂(101), with [010] along [10-1], in 81.0 Å² and 144 atoms; the film is strained by +0.0% and −1.3% in the plane and +0.7% along its normal", "values": {"work_of_separation_J_per_m2": 4.02, "shortest_distance_across_A": 2.26, "contact_potential_eV": -0.71}, "standard_errors": {}, "definitions": {"work_of_separation_J_per_m2": "The energy to part the interface into two relaxed slabs, with the film still strained.", "shortest_distance_across_A": "The shortest distance between an atom of the substrate and one of the film.", "contact_potential_eV": "The film's work function less the substrate's, on the bare faces that join."}, "search": ["the learned potential PET-MAD, with D3's dispersion, relaxed 32 placings, and has a work of separation of 4.37 J/m² for this one", "MoSi₂ ends, before relaxing and in one cell of its face, in Si, Mo at 1.0 Å, Si at 2.0 Å, Si at 3.0 Å", "NbIr ends, before relaxing and in one cell of its face, in NbIr, NbIr at 2.3 Å", "NbIr's (101) is (111) on the fcc-like axes that are often used for it"], "other_endings": [], "bonding": "shortest distance across 2.26 Å (Ir–Si, the film's atom first); contacts within 1.17 times their covalent radii and 0.7 Å of both atoms' shortest: Ir–Si 9.9 per nm² at 2.26–2.63 Å, Nb–Si 9.9 per nm² at 2.46–2.96 Å, Nb–Mo 4.9 per nm² at 2.83–3.15 Å, Ir–Mo 4.9 per nm² at 2.87–3.11 Å", "structure": {"cell_A": [[0.0, 8.446, 0.0], [-9.594, 0.0, 0.0], [0.0, 0.0, 38.4]], "symbols": "Si Mo Si Si Mo Si Si Mo Si Si Mo Si Si Mo Si Si Mo Si Si Mo Si Si Mo Si Si Mo Si Si Mo Si Si Mo Si Si Mo Si Si Mo Si Si Mo Si Si Mo Si Si Mo Si Si Mo Si Si Mo Si Si Mo Si Si Mo Si Si Mo Si Si Mo Si Si Mo Si Si Mo Si Nb Ir Nb Ir Nb Ir Nb Ir Nb Ir Nb Ir Nb Ir Nb Ir Nb Ir Nb Ir Nb Ir Nb Ir Nb Ir Nb Ir Nb Ir Nb Ir Nb Ir Nb Ir Nb Ir Nb Ir Nb Ir Nb Ir Nb Ir Nb Ir Nb Ir Nb Ir Nb Ir Nb Ir Nb Ir Nb Ir Nb Ir Nb Ir Nb Ir Nb Ir Nb Ir Nb Ir", "substrate_atoms": 72, "positions_from_the_learned_potential_A": [[-6.4, 7.3, 7.16], [-6.39, 4.87, 8.05], [-4.8, 6.63, 8.96], [-4.8, 4.23, 9.93], [-6.4, 6.02, 10.95], [-4.8, 7.82, 11.92], [-4.79, 5.44, 12.9], [-6.4, 7.25, 13.87], [-6.4, 4.84, 14.85], [-4.81, 6.67, 15.83], [-7.97, 4.27, 16.8], [-6.39, 6.23, 17.67], [-4.8, 3.08, 7.16], [-4.8, 0.64, 8.05], [-3.2, 2.41, 8.96], [-3.2, 0.0, 9.93], [-4.8, 1.8, 10.95], [-3.2, 3.6, 11.92], [-3.19, 1.21, 12.9], [-4.79, 3.03, 13.88], [-4.79, 0.61, 14.88], [-3.22, 2.41, 15.86], [-6.39, 0.06, 16.74], [-4.9, 1.9, 17.68], [-3.2, 7.3, 7.16], [-3.2, 4.87, 8.05], [-1.6, 6.63, 8.96], [-1.6, 4.23, 9.93], [-3.2, 6.02, 10.95], [-1.6, 7.82, 11.92], [-1.6, 5.43, 12.9], [-3.2, 7.24, 13.88], [-3.19, 4.8, 14.9], [-1.6, 6.66, 15.79], [-4.84, 4.28, 16.8], [-3.02, 5.92, 17.63], [-1.6, 3.08, 7.16], [-1.6, 0.64, 8.05], [-9.59, 2.41, 8.96], [-9.59, 0.0, 9.93], [-1.6, 1.8, 10.95], [-9.59, 3.6, 11.92], [-0.0, 1.21, 12.9], [-1.6, 3.0, 13.89], [-1.6, 0.58, 14.92], [-9.58, 2.41, 15.86], [-3.22, 8.39, 16.84], [-1.59, 1.59, 17.69], [-9.59, 7.3, 7.16], [-9.59, 4.87, 8.05], [-7.99, 6.63, 8.96], [-7.99, 4.23, 9.93], [-0.0, 6.02, 10.95], [-7.99, 7.82, 11.92], [-8.0, 5.44, 12.9], [-0.0, 7.24, 13.89], [-0.01, 4.8, 14.91], [-7.99, 6.67, 15.84], [-1.6, 4.1, 16.8], [-0.19, 5.9, 17.65], [-7.99, 3.08, 7.16], [-7.99, 0.64, 8.05], [-6.39, 2.41, 8.96], [-6.4, 0.0, 9.93], [-8.0, 1.8, 10.95], [-6.4, 3.6, 11.92], [-6.4, 1.22, 12.9], [-8.0, 3.02, 13.88], [-8.0, 0.6, 14.88], [-6.39, 2.47, 15.79], [-9.58, 8.37, 16.84], [-7.89, 1.88, 17.67], [-3.69, 3.73, 31.24], [-1.3, 5.13, 31.06], [-1.24, 3.72, 28.79], [-3.6, 5.13, 29.0], [-9.14, 3.73, 26.55], [-1.94, 5.14, 26.55], [-2.64, 3.73, 24.24], [-0.24, 5.14, 24.24], [-0.89, 3.81, 21.98], [-3.33, 5.14, 21.89], [-3.91, 3.77, 19.45], [-1.6, 5.24, 19.58], [-8.49, 3.73, 31.24], [-6.1, 5.13, 31.06], [-6.04, 3.72, 28.79], [-8.4, 5.13, 29.0], [-4.34, 3.73, 26.55], [-6.74, 5.14, 26.55], [-7.44, 3.73, 24.24], [-5.04, 5.14, 24.24], [-5.71, 3.69, 21.89], [-8.13, 5.1, 21.88], [-8.85, 3.72, 19.45], [-6.4, 4.9, 19.53], [-3.69, 6.54, 31.24], [-1.3, 7.95, 31.06], [-1.24, 6.54, 28.79], [-3.6, 7.95, 29.0], [-9.14, 6.54, 26.55], [-1.94, 7.95, 26.55], [-2.64, 6.54, 24.24], [-0.24, 7.95, 24.24], [-0.95, 6.61, 21.88], [-3.35, 7.94, 21.94], [-4.11, 6.58, 19.72], [-1.58, 8.03, 19.4], [-8.49, 6.54, 31.24], [-6.1, 7.95, 31.06], [-6.04, 6.54, 28.79], [-8.4, 7.95, 29.0], [-4.34, 6.54, 26.55], [-6.74, 7.95, 26.55], [-7.44, 6.54, 24.24], [-5.04, 7.95, 24.24], [-5.77, 6.48, 21.94], [-8.14, 7.95, 21.97], [-8.62, 6.59, 19.74], [-6.4, 7.88, 19.58], [-3.69, 0.91, 31.24], [-1.3, 2.31, 31.06], [-1.24, 0.91, 28.79], [-3.6, 2.32, 29.0], [-9.14, 0.91, 26.55], [-1.94, 2.32, 26.55], [-2.64, 0.91, 24.24], [-0.24, 2.32, 24.24], [-0.99, 0.91, 21.94], [-3.36, 2.36, 21.93], [-3.84, 0.9, 19.75], [-1.6, 2.51, 19.75], [-8.49, 0.91, 31.24], [-6.1, 2.31, 31.06], [-6.04, 0.91, 28.79], [-8.4, 2.32, 29.0], [-4.34, 0.91, 26.55], [-6.74, 2.32, 26.55], [-7.44, 0.91, 24.24], [-5.04, 2.32, 24.24], [-5.76, 0.87, 21.94], [-8.16, 2.33, 21.9], [-8.88, 0.89, 19.74], [-6.37, 2.17, 19.66]], "relaxed_positions_A": [[-6.4, 7.3, 7.16], [-6.39, 4.87, 8.05], [-4.8, 6.63, 8.96], [-4.8, 4.23, 9.93], [-6.4, 6.02, 10.95], [-4.8, 7.82, 11.92], [-4.79, 5.42, 12.9], [-6.4, 7.23, 13.88], [-6.4, 4.82, 14.86], [-4.81, 6.63, 15.85], [-7.98, 4.23, 16.81], [-6.4, 6.19, 17.71], [-4.8, 3.08, 7.16], [-4.8, 0.64, 8.05], [-3.2, 2.41, 8.96], [-3.2, 0.0, 9.93], [-4.8, 1.8, 10.95], [-3.2, 3.6, 11.92], [-3.2, 1.19, 12.9], [-4.79, 3.01, 13.88], [-4.8, 0.58, 14.88], [-3.22, 2.36, 15.86], [-6.39, 0.03, 16.78], [-4.9, 1.87, 17.69], [-3.2, 7.3, 7.16], [-3.2, 4.87, 8.05], [-1.6, 6.63, 8.96], [-1.6, 4.23, 9.93], [-3.2, 6.02, 10.95], [-1.6, 7.82, 11.92], [-1.6, 5.41, 12.9], [-3.2, 7.22, 13.89], [-3.19, 4.78, 14.91], [-1.6, 6.59, 15.8], [-4.83, 4.25, 16.82], [-3.02, 5.88, 17.66], [-1.6, 3.08, 7.16], [-1.6, 0.64, 8.05], [-9.59, 2.41, 8.96], [-9.59, 0.0, 9.93], [-1.6, 1.8, 10.95], [-9.59, 3.6, 11.92], [-0.0, 1.19, 12.9], [-1.6, 2.98, 13.89], [-1.6, 0.55, 14.92], [-9.58, 2.36, 15.86], [-3.22, 8.35, 16.84], [-1.58, 1.53, 17.73], [-9.59, 7.3, 7.16], [-9.59, 4.87, 8.05], [-7.99, 6.63, 8.96], [-7.99, 4.23, 9.93], [-0.0, 6.02, 10.95], [-7.99, 7.82, 11.92], [-8.0, 5.42, 12.9], [-0.0, 7.22, 13.89], [-0.01, 4.77, 14.91], [-7.98, 6.62, 15.86], [-1.6, 4.06, 16.82], [-0.19, 5.85, 17.69], [-7.99, 3.08, 7.16], [-7.99, 0.64, 8.05], [-6.39, 2.41, 8.96], [-6.4, 0.0, 9.93], [-8.0, 1.8, 10.95], [-6.4, 3.6, 11.92], [-6.4, 1.2, 12.9], [-8.0, 3.0, 13.88], [-8.0, 0.58, 14.89], [-6.4, 2.44, 15.82], [-9.58, 8.32, 16.86], [-7.9, 1.85, 17.69], [-3.62, 3.7, 31.26], [-1.23, 5.1, 31.07], [-1.17, 3.69, 28.81], [-3.53, 5.1, 29.02], [-9.06, 3.7, 26.57], [-1.87, 5.11, 26.57], [-2.57, 3.7, 24.26], [-0.17, 5.11, 24.26], [-0.89, 3.76, 22.01], [-3.32, 5.11, 21.91], [-3.91, 3.73, 19.45], [-1.61, 5.19, 19.62], [-8.42, 3.7, 31.26], [-6.02, 5.1, 31.07], [-5.97, 3.69, 28.81], [-8.33, 5.1, 29.02], [-4.27, 3.7, 26.57], [-6.67, 5.11, 26.57], [-7.37, 3.7, 24.26], [-4.97, 5.11, 24.26], [-5.69, 3.66, 21.94], [-8.12, 5.06, 21.91], [-8.83, 3.69, 19.48], [-6.41, 4.86, 19.56], [-3.62, 6.51, 31.26], [-1.23, 7.92, 31.07], [-1.17, 6.51, 28.81], [-3.53, 7.92, 29.02], [-9.06, 6.51, 26.57], [-1.87, 7.92, 26.57], [-2.57, 6.51, 24.26], [-0.17, 7.92, 24.26], [-0.93, 6.56, 21.91], [-3.32, 7.91, 21.96], [-4.13, 6.55, 19.75], [-1.57, 7.98, 19.45], [-8.42, 6.51, 31.26], [-6.02, 7.92, 31.07], [-5.97, 6.51, 28.81], [-8.33, 7.92, 29.02], [-4.27, 6.51, 26.57], [-6.67, 7.92, 26.57], [-7.37, 6.51, 24.26], [-4.97, 7.92, 24.26], [-5.75, 6.45, 21.97], [-8.12, 7.92, 21.99], [-8.63, 6.55, 19.77], [-6.42, 7.86, 19.58], [-3.62, 0.88, 31.26], [-1.23, 2.29, 31.07], [-1.17, 0.88, 28.81], [-3.53, 2.29, 29.02], [-9.06, 0.88, 26.57], [-1.87, 2.29, 26.57], [-2.57, 0.88, 24.26], [-0.17, 2.29, 24.26], [-0.97, 0.9, 21.99], [-3.34, 2.32, 21.94], [-3.84, 0.86, 19.74], [-1.59, 2.47, 19.79], [-8.42, 0.88, 31.26], [-6.02, 2.29, 31.07], [-5.97, 0.88, 28.81], [-8.33, 2.29, 29.02], [-4.27, 0.88, 26.57], [-6.67, 2.29, 26.57], [-7.37, 0.88, 24.26], [-4.97, 2.29, 24.26], [-5.75, 0.84, 21.96], [-8.12, 2.3, 21.92], [-8.87, 0.85, 19.76], [-6.34, 2.13, 19.7]], "largest_force_eV_per_A": 0.02}, "run_times": ["structure search with the learned potential PET-MAD and D3 (144 atoms): 270 s on 16 vCPUs (AMD EPYC).", "r²SCAN+rVV10 relaxation of a slab in our DFT code, 3 runs (72 to 144 atoms): 40 to 238 s each on 16 vCPUs (AMD EPYC).", "r²SCAN+rVV10 single point of a slab in our DFT code, 3 runs (72 to 144 atoms): 71 to 389 s each on 16 vCPUs (AMD EPYC, Intel Xeon)."]}